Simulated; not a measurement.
{"material": "amorphous SiO₂/largely crystalline HfO₂ with an oxide layer of 75% Ba and 25% Ta", "family": "dipole layers between amorphous silica and largely crystalline hafnia", "design": {"dopant": "Ta", "codopant": "Ba", "share": 75}, "added_cations_1e14_per_cm2": {"Ba": 5.44, "Ta": 1.81}, "method": "Learned potentials made this structure. NEP89 quenched the two films, and PET-MAD relaxed them, and then, with every mass set to 25 u, melted the middle of the stack at 5000 K, held it at 3200 K for 4.5 ps, cooled it to 1400 K in 9 ps and then to 100 K, and relaxed it. r²SCAN at 500 eV (PAW, Γ point, dipole correction) then relaxed it for up to 12 steps, towards 0.12 eV/Å. Atoms tagged 0 stayed where the potentials put them, and those tagged 2 moved as one body. The undoped stacks' and crystalline oxides' values were calculated beforehand in the DFT code, with the same PAW files. A threshold shift is the vacuum step of a blank, which is the same stack with a layer of HfO₂, less this stack's.", "check_against_measurements": "This method missed its check: for six elements, differences between mean shifts were 0.32 V off, where 0.25 was allowed and predicting no change gives 0.44. That supports a large change's direction, and not its size. The other quantities are unchecked. No measured shift was compared for Ba.", "limits": "There is no silicon channel, gate metal or fixed charge, and the layer was put at the interface by hand. The potentials have no explicit long-range electrostatics. PET-MAD's energies favour large dipoles more than r²SCAN's do, so it probably exaggerates differences between layers. The slab's free faces can set its gap. The melt's height is fixed by an assumed volume for each oxide, which the added thickness mostly repeats.", "note": "This is one small glass. Its step scatters from glass to glass by 0.6 to 1.2 V, depending on the layer, so only the mean of many is a prediction. A state's shares are as the DFT code divides it among the atoms, and another division would give other shares.", "zero_of_the_shifts": "The blank only adds HfO₂ to HfO₂, which should shift nothing, yet its vacuum step lies 0.26 ± 0.05 V from that of the stack with no layer, for an unknown cause. So the zero of these shifts is unsure by about that much, and those from the blank were mostly more negative than the measured ones.", "threshold_shift_of_all_cells_V": {"mean": -1.09, "standard_error": 0.079, "cells": 127, "mean_from_the_stack_with_no_layer": -0.825}, "r2SCAN": {"vacuum_step_hafnia_less_silica_eV": 1.007, "slab_gap_eV": 2.606, "highest_filled_state_shares": {"O": 0.93, "Si": 0.02, "Hf": 0.04, "Ba": 0.01, "Ta": 0.0}, "lowest_empty_state_shares": {"O": 0.6, "Si": 0.39, "Hf": 0.0, "Ba": 0.01, "Ta": 0.0}, "threshold_shift_V": -2.6, "largest_force_left_eV_per_angstrom": 0.238, "dopants": {"Ba": {"effective_coordination_number": 5.38, "oxygen_bond_angstrom": 2.712, "share_of_its_oxygens_on_Si": 0.48, "share_of_its_oxygens_on_Hf": 0.44}, "Ta": {"effective_coordination_number": 4.4, "oxygen_bond_angstrom": 1.893, "share_of_its_oxygens_on_Si": 0.3, "share_of_its_oxygens_on_Hf": 0.5}}, "Si_O_Si_bridges": 43, "oxygens_on_one_Si": 9, "O_O_bonds": 0}, "structure_from_the_learned_potentials": {"cell_angstrom": [10.5, 10.5, 30.0], "elements": "O O O Si O O Si O O Si Si Si O O Si Si O Si O Si O Si Si Si O O Si O Si O O O Si Si O O Si O O Si O O Si O O O O O O O O O O Si O Si Si O O Si O O O O O O O O Si O O O O O O O Hf Hf Hf Hf Hf Hf O Hf O Hf O O O O Hf O Hf O O O Hf O O Hf O O O O O O Hf Hf O O O O Hf Hf O O O O O O O O O O Hf O O O O O Hf Hf Hf Hf O Hf O Hf O O O O O Hf Ba O Ta Ba O O O Ta Ba Ba O O O Ba O O O O Ba", "tags": "1001000010000011101111011111001000101000010000101111001100011000011101012112222121111112122211222211221111112121212121112122212122112222121212211111111111111111111", "positions_angstrom": [[1.341, 10.323, 12.69], [1.394, 6.51, 7.599], [8.62, 4.161, 5.342], [0.727, 6.44, 11.18], [8.257, 10.079, 8.882], [5.277, 7.773, 5.814], [3.845, 8.242, 6.382], [9.301, 0.424, 6.78], [4.879, 8.33, 10.322], [4.896, 7.31, 9.092], [1.675, 0.043, 8.968], [8.517, 4.153, 8.47], [9.757, 8.275, 7.513], [2.667, 0.768, 7.931], [8.43, 10.213, 10.546], [7.776, 1.322, 13.027], [6.498, 0.429, 13.432], [6.628, 7.547, 6.668], [5.17, 5.804, 9.843], [2.56, 0.605, 11.94], [5.354, 2.476, 10.396], [6.14, 8.371, 11.374], [4.367, 3.67, 6.385], [5.109, 10.019, 13.496], [9.814, 9.536, 11.037], [1.81, 5.289, 10.968], [6.69, 5.621, 10.554], [10.146, 5.721, 12.238], [2.022, 5.938, 6.217], [6.277, 7.185, 8.235], [7.03, 9.629, 11.015], [3.202, 4.806, 6.25], [3.911, 0.792, 6.92], [8.727, 9.536, 7.431], [7.339, 2.87, 13.171], [3.847, 7.892, 7.986], [0.25, 9.113, 12.367], [3.892, 2.138, 5.962], [4.679, 3.568, 7.974], [0.535, 7.675, 8.32], [0.061, 2.708, 6.511], [3.775, 6.685, 14.669], [7.195, 4.681, 6.012], [7.486, 8.92, 6.6], [1.434, 8.998, 8.564], [0.747, 5.16, 5.5], [6.575, 0.497, 17.441], [3.81, 9.864, 6.139], [0.076, 6.962, 9.726], [8.371, 1.135, 11.444], [5.586, 8.552, 12.858], [2.327, 2.179, 12.009], [7.202, 4.192, 7.55], [10.064, 4.243, 6.162], [7.105, 7.097, 11.051], [9.864, 5.216, 13.84], [5.148, 2.332, 8.903], [7.341, 6.294, 5.951], [0.371, 0.977, 8.766], [6.984, 4.429, 13.381], [2.376, 0.137, 10.379], [2.702, 7.331, 5.627], [9.688, 4.899, 7.613], [8.979, 2.593, 8.587], [5.714, 4.137, 5.534], [10.223, 3.611, 13.863], [6.387, 4.799, 11.891], [7.98, 4.854, 9.83], [9.943, 1.676, 7.635], [8.213, 5.319, 13.862], [5.21, 1.019, 7.916], [4.023, 0.162, 12.456], [9.953, 0.881, 24.658], [9.938, 7.099, 20.646], [1.127, 2.726, 16.026], [1.204, 3.274, 22.642], [2.957, 4.691, 23.123], [1.204, 2.029, 24.23], [8.21, 7.273, 24.233], [8.257, 8.105, 20.464], [6.456, 4.692, 23.122], [8.049, 3.26, 20.433], [7.687, 4.251, 18.779], [6.757, 0.327, 19.341], [2.907, 4.546, 20.974], [2.835, 0.431, 19.355], [6.503, 9.647, 21.017], [8.215, 8.523, 22.65], [5.733, 4.624, 14.338], [1.206, 5.802, 22.843], [9.957, 9.938, 23.136], [1.208, 8.523, 22.65], [1.298, 3.194, 20.521], [10.037, 9.699, 20.885], [9.96, 8.57, 24.612], [2.955, 8.572, 24.606], [8.205, 2.026, 24.228], [2.954, 3.324, 24.598], [1.339, 6.961, 18.78], [6.329, 5.828, 19.109], [9.954, 3.322, 24.603], [4.705, 0.553, 22.839], [0.906, 1.562, 19.472], [9.921, 0.76, 16.885], [6.172, 2.061, 20.169], [2.944, 7.214, 20.774], [4.677, 8.37, 20.538], [2.935, 5.885, 19.182], [4.707, 5.806, 22.835], [8.313, 9.495, 18.938], [6.453, 3.323, 24.594], [5.899, 5.889, 16.882], [2.954, 9.94, 23.132], [2.598, 3.315, 17.131], [2.96, 6.129, 24.651], [4.621, 7.105, 18.861], [8.208, 0.55, 22.844], [9.936, 3.992, 20.84], [3.941, 3.541, 15.67], [3.095, 1.97, 20.68], [2.955, 0.883, 24.654], [3.02, 5.457, 17.054], [1.203, 0.551, 22.845], [4.703, 3.28, 22.639], [6.455, 9.941, 23.131], [6.396, 4.497, 21.004], [6.457, 6.13, 24.65], [4.698, 9.909, 19.132], [8.211, 3.274, 22.642], [8.208, 5.803, 22.839], [9.999, 0.206, 18.877], [4.64, 3.262, 20.563], [4.704, 2.029, 24.224], [4.708, 7.276, 24.229], [9.956, 6.128, 24.655], [9.957, 4.689, 23.127], [8.574, 1.512, 19.603], [1.207, 7.274, 24.234], [6.382, 7.14, 20.726], [6.458, 8.572, 24.603], [2.917, 9.718, 21.022], [4.706, 8.528, 22.647], [6.453, 0.883, 24.652], [1.111, 8.204, 20.447], [5.871, 8.713, 16.704], [3.451, 1.754, 17.948], [4.482, 5.417, 15.746], [6.298, 2.778, 16.767], [0.029, 6.012, 15.045], [9.011, 1.155, 14.058], [1.614, 4.164, 18.775], [9.904, 2.124, 15.526], [3.755, 4.233, 12.176], [1.527, 8.06, 15.16], [4.544, 9.812, 14.944], [7.882, 6.981, 18.701], [1.307, 9.621, 18.82], [9.813, 5.554, 17.744], [8.775, 3.29, 16.262], [1.205, 7.848, 11.864], [10.058, 8.752, 13.716], [4.629, 4.38, 18.922], [0.044, 3.034, 11.432]]}, "structure_after_r2SCAN": {"cell_angstrom": [10.5, 10.5, 30.0], "elements": "O O O Si O O Si O O Si Si Si O O Si Si O Si O Si O Si Si Si O O Si O Si O O O Si Si O O Si O O Si O O Si O O O O O O O O O O Si O Si Si O O Si O O O O O O O O Si O O O O O O O Hf Hf Hf Hf Hf Hf O Hf O Hf O O O O Hf O Hf O O O Hf O O Hf O O O O O O Hf Hf O O O O Hf Hf O O O O O O O O O O Hf O O O O O Hf Hf Hf Hf O Hf O Hf O O O O O Hf Ba O Ta Ba O O O Ta Ba Ba O O O Ba O O O O Ba", "tags": "1001000010000011101111011111001000101000010000101111001100011000011101012112222121111112122211222211221111112121212121112122212122112222121212211111111111111111111", "positions_angstrom": [[1.282, 10.295, 12.751], [1.394, 6.51, 7.599], [8.62, 4.161, 5.342], [0.64, 6.467, 11.141], [8.257, 10.079, 8.882], [5.277, 7.773, 5.814], [3.845, 8.242, 6.382], [9.301, 0.424, 6.78], [4.886, 8.333, 10.31], [4.896, 7.31, 9.092], [1.675, 0.043, 8.968], [8.517, 4.153, 8.47], [9.757, 8.275, 7.513], [2.667, 0.768, 7.931], [8.381, 10.256, 10.531], [7.595, 1.335, 12.886], [6.394, 0.375, 13.37], [6.628, 7.547, 6.668], [5.119, 5.792, 9.779], [2.482, 0.573, 11.977], [5.328, 2.442, 10.398], [6.133, 8.316, 11.38], [4.367, 3.67, 6.385], [5.009, 9.933, 13.49], [9.79, 9.693, 11.067], [1.71, 5.315, 10.881], [6.622, 5.566, 10.504], [10.029, 5.751, 12.131], [2.022, 5.938, 6.217], [6.277, 7.185, 8.235], [7.069, 9.529, 11.022], [3.202, 4.806, 6.25], [3.911, 0.792, 6.92], [8.727, 9.536, 7.431], [7.114, 2.841, 13.234], [3.847, 7.892, 7.986], [0.16, 9.13, 12.407], [3.892, 2.138, 5.962], [4.679, 3.568, 7.974], [0.535, 7.675, 8.32], [0.061, 2.708, 6.511], [3.392, 6.607, 14.049], [7.195, 4.681, 6.012], [7.486, 8.92, 6.6], [1.434, 8.998, 8.564], [0.747, 5.16, 5.5], [6.185, 0.597, 16.939], [3.81, 9.864, 6.139], [-0.003, 6.983, 9.684], [8.126, 1.223, 11.277], [5.567, 8.487, 12.849], [2.25, 2.148, 12.026], [7.202, 4.192, 7.55], [10.064, 4.243, 6.162], [7.045, 7.009, 11.065], [9.708, 5.252, 13.705], [5.148, 2.332, 8.903], [7.341, 6.294, 5.951], [0.371, 0.977, 8.766], [6.83, 4.432, 13.283], [2.316, 0.127, 10.4], [2.702, 7.331, 5.627], [9.688, 4.899, 7.613], [8.979, 2.593, 8.587], [5.714, 4.137, 5.534], [10.056, 3.652, 13.692], [6.278, 4.658, 11.757], [7.96, 4.853, 9.81], [9.943, 1.676, 7.635], [8.058, 5.358, 13.684], [5.21, 1.019, 7.916], [3.942, 0.092, 12.454], [9.405, 1.023, 24.181], [9.446, 7.254, 20.148], [0.933, 2.553, 15.766], [0.656, 3.416, 22.165], [2.408, 4.833, 22.646], [0.656, 2.171, 23.753], [7.662, 7.415, 23.756], [7.742, 8.252, 20.018], [5.908, 4.834, 22.646], [7.489, 3.389, 19.974], [7.138, 4.395, 18.32], [6.161, 0.443, 18.843], [2.393, 4.696, 20.493], [2.325, 0.601, 18.936], [5.991, 9.774, 20.542], [7.667, 8.665, 22.173], [5.579, 4.753, 14.19], [0.658, 5.944, 22.366], [9.409, 10.08, 22.659], [0.659, 8.665, 22.173], [0.78, 3.354, 20.06], [9.502, 9.845, 20.431], [9.412, 8.712, 24.135], [2.407, 8.714, 24.129], [7.657, 2.168, 23.751], [2.405, 3.466, 24.121], [0.89, 7.161, 18.247], [5.825, 6.017, 18.632], [9.406, 3.464, 24.126], [4.156, 0.695, 22.362], [0.39, 1.74, 18.996], [9.457, 0.699, 16.516], [5.631, 2.21, 19.622], [2.406, 7.354, 20.343], [4.168, 8.529, 20.078], [2.448, 6.062, 18.758], [4.159, 5.948, 22.358], [7.777, 9.624, 18.479], [5.905, 3.465, 24.117], [5.512, 6.26, 16.471], [2.405, 10.082, 22.655], [2.307, 3.49, 16.78], [2.412, 6.271, 24.174], [4.107, 7.243, 18.472], [7.659, 0.692, 22.367], [9.396, 4.131, 20.31], [3.592, 3.757, 15.264], [2.54, 2.114, 20.29], [2.407, 1.025, 24.177], [2.604, 5.732, 16.575], [0.655, 0.693, 22.368], [4.154, 3.422, 22.162], [5.907, 10.083, 22.654], [5.82, 4.626, 20.518], [5.909, 6.272, 24.173], [4.169, 10.101, 18.736], [7.663, 3.416, 22.165], [7.66, 5.945, 22.362], [9.476, 0.346, 18.543], [4.099, 3.392, 20.058], [4.156, 2.171, 23.747], [4.16, 7.418, 23.752], [9.408, 6.27, 24.178], [9.409, 4.831, 22.65], [8.031, 1.651, 19.164], [0.659, 7.416, 23.757], [5.892, 7.28, 20.262], [5.91, 8.714, 24.126], [2.363, 9.853, 20.551], [4.158, 8.67, 22.17], [5.905, 1.025, 24.175], [0.623, 8.365, 19.983], [6.81, 8.811, 16.024], [3.145, 1.988, 17.667], [4.121, 5.638, 15.378], [5.972, 2.903, 16.376], [-0.168, 6.039, 14.926], [8.953, 1.139, 13.73], [1.164, 4.323, 18.298], [9.671, 2.124, 15.286], [3.601, 4.28, 12.209], [1.388, 8.059, 15.353], [4.539, 9.618, 14.94], [7.419, 7.129, 18.235], [0.804, 9.784, 18.388], [9.371, 5.588, 17.503], [8.552, 3.321, 16.004], [1.079, 7.88, 11.822], [9.888, 8.737, 13.704], [4.089, 4.535, 18.389], [-0.011, 2.988, 11.372]]}, "run_times": ["melt and quench of 2 cells with the learned potential PET-MAD, 64 runs (163 atoms): 2,052 to 5,131 s each on 4 vCPUs (AMD EPYC, Intel Xeon).", "r²SCAN relaxation, 128 runs (163 atoms): 124 to 1,197 s each on 16 vCPUs (AMD EPYC, Intel Xeon).", "HSE06 single point, 4 runs (163 atoms): 412 to 1,347 s each on 16 vCPUs (AMD EPYC, Intel Xeon)."]}